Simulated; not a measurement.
{"formula": "SrCl2", "space_group": "Fm-3m", "property": "relaxed structure and ground state", "method": {"name": "vdW-DF-cx", "program": "VASP 6.6.1", "in_general": "The crystal is relaxed with density functional theory in VASP, a plane-wave PAW code, using vdW-DF-cx, a nonlocal van der Waals functional, with spin. DFT starts from a learned potential's guess (PET-MAD or PET-OMat) where that lies near the starting structure, and from the starting structure too where the guess goes far. A few collinear magnetic orders are tried wherever a moment survives, and the relaxation keeps the starting symmetry unless such an order lowers it. All this is at 0 K, for perfectly ordered crystals, without zero-point energy, spin–orbit coupling or a Hubbard U. VASP gives the energies, forces and stresses, and our own optimiser moves the atoms and the cell, with the stress corrected for the finite cutoff."}, "structure": {"cell": {"a": 6.936}, "sites": [["Sr", "4a", 0, 0, 0], ["Cl", "8c", 0.25, 0.25, 0.25]], "relaxed_in": "vdW-DF-cx", "starting_structure": "a measured one from the Crystallography Open Database", "before_relaxation": {"space_group": "Fm-3m", "cell": {"a": 6.971}, "sites": [["Sr", "4a", 0, 0, 0], ["Cl", "8c", 0.25, 0.25, 0.25]]}}, "values": {"volume_Å3_per_atom": 27.81, "density_g_per_cm3": 3.15, "formation_energy_eV_per_atom": -2.698, "band_gap_eV": 5.38, "least_direct_gap_eV": 5.48, "magnetic_order": "none"}, "measured": ["Measured at an unlisted temperature: a = 6.971 Å (Brauer and Müller, Zeitschrift für anorganische und allgemeine Chemie 295, 218, 1958; COD 1541509). The relaxed volume is 1.5% smaller."], "notes_on_the_results": {"notes": ["Relaxed SrCl₂: space group Fm-3m, 3 atoms in the primitive cell, 27.81 Å³ per atom, 3.15 g/cm³", "Neighbours: Sr has 8 Cl at 3.00 Å [SrCl₈ cube]. Cl has 4 Sr at 3.00 Å.", "Formation energy: −2.698 eV per atom, from fcc Sr (space group Fm-3m) and Cl₂ molecules.", "Magnetism: no moments survive from a start with parallel spins.", "Band gap (vdW-DF-cx): 5.38 eV, indirect, from X to Γ. The least direct gap is 5.48 eV, at X."]}, "run_times": {"this_calculation": ["VASP, vdW-DF-cx single point, 2 runs (3 atoms): 17 s (4×4×4 k-mesh, spin-polarised, light settings) and 21 s (6×6×6 k-mesh) on 16 vCPUs (AMD EPYC).", "The learned potential PET-OMat, finite-difference Hessian to precondition DFT's relaxation (3 atoms): 5 s on 4 vCPUs (AMD EPYC).", "VASP, vdW-DF-cx relaxation (3 atoms, 4×4×4 k-mesh, 3 steps): 37 s on 16 vCPUs (AMD EPYC).", "VASP, vdW-DF-cx single point with band energies (3 atoms, 5×5×5 k-mesh, bands at 65 k-points): 19 s on 16 vCPUs (AMD EPYC).", "Together these used 25 vCPU-minutes."]}}